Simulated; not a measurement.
{"formula": "ZrS3", "space_group": "P2_1/m", "property": "the electronic and static permittivities, Born charges and optical vibrations at Γ", "method": {"name": "the dielectric response, starting from the crystal as relaxed in r²SCAN", "program": "our DFT code", "run_in": "r²SCAN", "as_run": ["Our DFT code calculated the response to a field and the vibrations at Γ by perturbation theory in r²SCAN, for the relaxed crystal. The k-mesh may be coarse for the vibrations. It wasn't refined further, since a small error in their forces would change the static permittivity by under 4%."], "by_quantity": ["birefringence: r²SCAN, of the electrons alone, at long wavelengths; in size", "refractive index: r²SCAN, of the electrons alone, at long wavelengths"], "in_general": "Perturbation theory gives the electronic permittivity and, except in most magnets, the Born charges. Where it can't take the ground state's functional, another stands in. Harmonic vibrations give the ions' part. Against measurements, r²SCAN's electronic permittivity was typically 5% off (HSE06's 2%), at worst 31% high or 66% low, and the top frequency 3%. Across 120 crystals, r²SCAN's static permittivity was typically 4% off below 20, and 21% above. Our DFT code gives the electrons' response and force constants. A repeat uses VASP. Our own scripts take slopes where runs give only forces or Berry phases, impose symmetry and sum rules, find the modes, and apply Gonze and Lee's formulas."}, "notes": ["Our DFT code calculated the response to a field and the vibrations at Γ by perturbation theory in r²SCAN, for the relaxed crystal. The k-mesh may be coarse for the vibrations. It wasn't refined further, since a small error in their forces would change the static permittivity by under 4%."], "values": {"electronic_permittivity": 6.61, "static_permittivity": 9.8, "refractive_index": 2.571, "birefringence": 0.622, "lowest_optical_vibration_at_Γ_in_cm⁻¹": 79, "highest_vibration_at_Γ_without_the_longitudinal_shift_in_cm⁻¹": 541, "highest_vibration_at_Γ_with_the_longitudinal_shift_in_cm⁻¹": 541}, "structure": {"cell": {"a": 5.185, "b": 3.65, "c": 9.248, "beta": 97.44}, "sites": [["Zr", "2e", 0.2152, 0.25, 0.3492], ["S", "2e", 0.0242, 0.25, 0.8217], ["S", "2e", 0.6257, 0.25, 0.8223], ["S", "2e", 0.7377, 0.25, 0.4472]], "relaxed_in": "r²SCAN", "starting_structure": "a calculated one from the Materials Project"}, "notes_on_the_results": {"notes": ["Electronic permittivity ε∞, with the ions held: 8.05 along b, and from 4.90 to 6.87 in the plane of a and c, with a mean of 6.61. Well below the gap and above the vibrations, the mean gives a refractive index of 2.571, and the birefringence is 0.622. Light that passes straight through the layers has indices of 2.622 and 2.837, which differ by 0.215.", "Born charges in e, as means over directions: Zr +3.51 (principal values +1.99, +2.83 and +5.72), S1 −0.83 (principal values −1.64, −0.76 and −0.08), S2 −0.78 (principal values −1.65, −0.69 and −0.01), S3 −1.90 (principal values −2.43, −2.24 and −1.04).", "Static permittivity, with the ions free and the cell held: 15.2 along b, and from 5.38 to 8.92 in the plane of a and c, with a mean of 9.82. For a field straight across the layers it is 5.38. Of the 3.21 that the ions add to the mean, 2.36 comes from the vibration at 238 cm⁻¹ (kinetic energy 51% S and 49% Zr), 0.38 from that at 290 cm⁻¹ (59% S and 41% Zr) and 0.29 from that at 228 cm⁻¹ (99% S). The polar vibrations' mean frequency, weighted by what each adds and taken over inverse squares, is 245 cm⁻¹.", "Optical vibrations at Γ, without the longitudinal shift, run from 79 to 541 cm⁻¹, and number 21. The lowest one's kinetic energy is 75% S and 25% Zr, and the highest one's 99% S. With the field that a long polar wave brings, the highest frequency in any direction is 541 cm⁻¹."]}, "run_times": {"this_calculation": ["Our DFT code, r²SCAN DFPT Γ-point phonons, permittivity and Born charges with their ground state (8 atoms, 96 k-points, 96-point k-mesh for the density and further k-points of its own for the field's response): 19 s on 16 vCPUs (AMD EPYC)."]}}